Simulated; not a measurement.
{"formula": "V2AlC", "space_group": "R3m", "property": "Bader charges", "method": {"name": "r²SCAN, with Bader's analysis of the density", "program": "our DFT code", "known_error": "In our tests on over 100 crystals, our DFT code's and VASP's mean charges of an element differed by 0.01 e in the median, and by about 0.3 e at most, in perchlorates, where our DFT code's match a calculation with all the electrons."}, "notes": ["A Bader charge is not an oxidation state: in a salt it's usually smaller, and in an alloy it also counts how the atoms share the space.", "Our own script averages the atoms' charges, and gives any maximum of the density on a bond between two like atoms of a non-metal or metalloid to those atoms.", "Electrons between the atoms, as in an electride, count as an atom's unless the density has a maximum there."], "caution": "The crystal's structure or ground state is in some doubt; see the notes after the results.", "structure": {"cell": {"a": 2.881, "c": 19.746}, "sites": [["V", "3a", 0, 0, 0], ["V", "3a", 0, 0, 0.2194], ["Al", "3a", 0, 0, 0.4424], ["C", "3a", 0, 0, 0.6099]], "relaxed_in": "r²SCAN", "starting_structure": "a calculated one from the Alexandria database"}, "values": {"mean_charges_e": {"V": 1.02, "Al": -0.27, "C": -1.77}, "mean_basin_volumes_Å3": {"V": 10.3, "Al": 16.5, "C": 10.3}}, "ground_state": {"method": "r²SCAN", "program": "our DFT code", "energy_above_hull_meV_per_atom": 16, "magnetic_order": "none"}, "notes_on_the_results": {"notes": ["The remaining notes are on the crystal's structure and ground state.", "The crystal lies 16 meV per atom above another structure of this formula, one from the Materials Project in space group P6_3/mmc."]}, "run_times": {"this_property": ["Our DFT code, r²SCAN single point with Bader charges (4 atoms, 5,488 k-points): 32 s on 4 vCPUs (Intel Xeon)."]}}